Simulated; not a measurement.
{"material": "amorphous Ge₉Te₇₁S₂₀", "nominal_atomic_percent": {"Ge": 9.0, "S": 20.0, "Te": 71.0}, "how_its_cells_were_made": "A learned potential (a NEP) cooled 6 melts of about 100 atoms (starting temperature 1200 K) at 0.7 K/ps, under 0.3 GPa, and another, PET-MAD, annealed them. VASP, in r²SCAN+rVV10 without spin, then relaxed each glass's atoms and volume at 0 K. The melts were cooled under a load, which was chosen to bring six trial glasses near their measured densities. So fast a quench leaves more disorder than a real glass has, and the composition may really crystallise or unmix.", "caution": "Some of these results are doubtful; see the notes after them.", "cell": "Number 5 of 6. One cell's values scatter about the glass's.", "atoms_in_the_cell": {"Ge": 9, "S": 20, "Te": 71}, "structure": {"method": "A learned potential's quench, last relaxed in r²SCAN+rVV10 by our DFT code.", "cubic_cell_side_angstrom": 15.03, "positions_angstrom": {"Ge": [[3.52, 11.01, 13.1], [12.12, 13.01, 9.84], [4.76, 4.86, 12.54], [1.97, 2.86, 12.02], [2.3, 10.3, 1.36], [4.16, 6.85, 9.58], [14.59, 14.77, 7.95], [1.33, 1.85, 8.9], [4.76, 8.43, 12.54]], "S": [[4.77, 6.88, 7.46], [5.66, 10.33, 13.28], [3.62, 1.42, 11.75], [2.64, 4.6, 13.28], [9.86, 13.16, 10.1], [14.89, 1.85, 7.21], [3.89, 8.71, 1.42], [4.86, 4.83, 10.31], [1.2, 3.72, 10.08], [3.42, 1.35, 8.33], [2.89, 12.0, 14.99], [10.81, 10.19, 14.92], [5.54, 8.35, 10.47], [0.49, 13.46, 6.39], [2.6, 8.97, 12.76], [0.18, 1.9, 12.98], [0.7, 14.95, 9.86], [12.38, 14.53, 8.16], [1.97, 11.21, 3.32], [5.42, 6.68, 13.69]], "Te": [[11.05, 1.0, 11.55], [10.33, 7.76, 9.27], [7.53, 11.9, 4.65], [11.71, 14.83, 0.57], [12.0, 5.28, 6.95], [3.08, 12.8, 11.28], [10.7, 2.3, 14.56], [7.45, 2.15, 2.33], [6.61, 14.06, 13.02], [3.01, 14.59, 2.29], [10.41, 8.04, 3.32], [3.66, 3.0, 4.62], [9.13, 11.99, 7.19], [12.99, 10.76, 8.93], [0.57, 0.61, 2.93], [11.69, 12.9, 4.12], [6.94, 8.75, 4.17], [9.9, 7.53, 13.64], [6.25, 12.52, 2.01], [14.76, 11.36, 12.45], [8.8, 13.61, 1.3], [7.1, 9.53, 1.33], [4.31, 3.31, 7.26], [12.72, 7.52, 14.21], [6.01, 6.0, 2.96], [8.74, 12.41, 13.77], [5.37, 3.77, 1.39], [14.25, 9.67, 4.85], [1.08, 14.81, 13.8], [4.28, 12.61, 7.2], [7.66, 2.69, 10.84], [8.6, 14.46, 4.87], [1.71, 11.59, 7.31], [4.63, 9.42, 7.26], [8.56, 6.73, 6.25], [8.02, 4.4, 4.81], [1.69, 7.54, 9.9], [8.36, 9.83, 8.6], [1.12, 6.06, 7.55], [9.83, 3.56, 1.81], [9.55, 4.94, 12.44], [3.62, 0.8, 14.18], [5.01, 0.61, 4.0], [1.52, 2.79, 1.39], [5.33, 12.19, 9.78], [6.63, 3.23, 13.39], [11.98, 5.26, 10.96], [12.18, 2.76, 9.75], [9.16, 1.56, 8.11], [14.37, 12.09, 3.3], [6.9, 0.7, 6.7], [6.78, 15.02, 10.48], [0.41, 4.37, 4.76], [10.25, 2.86, 5.9], [9.31, 11.09, 11.09], [9.93, 10.53, 2.01], [8.36, 5.91, 8.9], [2.0, 6.61, 4.45], [14.73, 4.86, 1.36], [11.55, 9.72, 5.33], [4.2, 9.38, 4.53], [14.1, 11.66, 0.25], [13.8, 7.49, 7.33], [12.95, 13.96, 12.13], [0.11, 9.08, 0.77], [8.12, 6.77, 1.09], [2.2, 6.77, 1.48], [13.71, 5.02, 13.66], [12.78, 5.04, 4.32], [13.11, 9.39, 11.4], [12.02, 0.52, 3.22]]}}, "density": {"method": "The volume that VASP's r²SCAN+rVV10 gave after the learned potential's quench.", "known_error": "It was about 4% under the measured density in 32 chalcogenide glasses and films.", "g_per_cm3": 5.06}, "thermal_conductivity": {"method": "Calculated by the harmonic theory of Allen and Feldman, in r²SCAN+rVV10 without spin, by our plane-wave PAW DFT code. That relaxed the cell's atoms again at its volume, to 0.003 eV/Å, and found its force constants by perturbation theory, at 300 eV and Γ. They were interpolated to 4×4×4 wavevectors, with the long-ranged forces of the Born charges. A mode's diffusivity sums its couplings to the others by the heat flux, and we gave that sum's delta function a Gaussian's standard deviation of 0.3 meV, which is four spacings of the lower half of the modes. The modes have Bose–Einstein statistics, and the structure is frozen at every temperature. Anharmonicity, the long free paths of sound waves, any electrons' heat and a film's interfaces are left out.", "known_error": "It usually reads low, and it failed its check on changes. For about 35 chalcogenide glasses and films at room temperature, it gave a median of about 0.75 of the measured value, and 0.6 to 1.15 for eight in ten. Most bulk selenides read about 0.7, as did Ge₂Sb₂Te₅, the best-measured film, while one laboratory's films and two Te-rich glasses mostly read high. It followed the changes among bulk Ge–Ga–Se glasses, but among like tellurides it did worse than assuming none. Other temperatures are unchecked, and many such glasses soften or crystallise below 600 K.", "at_300_k_w_per_m_k": 0.13, "along_x_y_and_z_at_300_k_w_per_m_k": [0.12, 0.134, 0.134], "by_temperature_w_per_m_k": {"100 K": 0.121, "150 K": 0.126, "200 K": 0.128, "250 K": 0.129, "300 K": 0.13, "400 K": 0.13, "500 K": 0.13, "600 K": 0.131}}, "dielectric_response": {"method": "Perturbation theory in r²SCAN+rVV10 by our DFT code, on one shifted k-point, with the ions' part from the harmonic modes at Γ. One soft mode can dominate that part in a cell.", "known_error": "These weren't checked against measurements, and defect levels in a quenched cell's gap can inflate them. In 99 chalcogenide cells the electronic constant was a median 6% above that of a method in VASP, and the static one 9%. In this cell, the program warned that the k-points may be too few for this response.", "electronic_dielectric_constant": 16.0, "static_dielectric_constant": 30.8, "mean_born_charges_e": {"Ge": 2.84, "S": -1.9, "Te": 0.18}}, "notes_on_the_results": {"caution": ["Some or all of this glass's cells have partly unmixed, into domains about as wide as a cell. So the values can depend on the cell's size, and needn't be a uniform glass's. "]}, "run_times": ["r²SCAN+rVV10 relaxation, perturbation theory with a field and Allen–Feldman sums in our DFT code (100 atoms): 2,876 s on 16 vCPUs (AMD EPYC)."]}